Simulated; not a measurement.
{"formula": "MgB2C2", "space_group": "Cmce", "property": "point defect", "of": {"defect": "C on B's site", "site": ["B", "8e", 0.25, 0.0941, 0.25]}, "method": {"name": "r²SCAN supercell at one k-point, searched from several starting structures in PBEsol, corrected for its size, and set against HSE06's band edges", "program": "VASP 6.6.1, with our DFT code for the band edges and the permittivity, and pydefect 0.10.1 for the correction", "known_error": "This sort of defect wasn't checked systematically, but donors' levels deeper than 0.1 eV were 0.4 eV from measured ones on average, and anion vacancies' 0.6 eV; formation energies were 0.5 eV off for Schottky and Frenkel pairs, nearly all in halides, and a like calculation of neutral oxygen vacancies was 0.8 eV off."}, "notes": ["Only the nearest neighbours are listed, so longer bonds may be left out.", "The remaining notes are on the crystal's structure and ground state.", "The gap in r²SCAN is typically 20 to 30% too narrow, by our tests."], "caution": "Some of these results are doubtful; see the notes after them.", "structure": {"cell": {"a": 10.881, "b": 9.429, "c": 7.413}, "sites": [["Mg", "8d", 0.1523, 0, 0], ["Mg", "8f", 0, 0.221, 0.4893], ["B", "8e", 0.25, 0.0941, 0.25], ["B", "8f", 0, 0.0883, 0.2242], ["B", "16g", 0.1278, 0.1592, 0.7448], ["C", "8e", 0.25, 0.4267, 0.25], ["C", "8f", 0, 0.0795, 0.7696], ["C", "16g", 0.1245, 0.1746, 0.2238]], "relaxed_in": "r²SCAN", "starting_structure": "a calculated one from the Materials Project"}, "values": {"host_band_gap_eV": 1.89, "stable_charges": [1, 0], "transition_levels": [{"charges": "+1/0", "above_valence_band_eV": 1.57, "below_conduction_band_eV": 0.32}], "formation_energy_with_fermi_level_at_valence_band_top_eV": {"+1": -0.64, "0": 0.93}, "formation_energy_with_fermi_level_in_mid_gap_eV": 0.3, "growth_for_these_energies": {"favours_the_defect": "most", "chemical_potentials_from_elements_at_0_K_eV": {"C": 0.0, "B": -0.57}, "in_equilibrium_with": ["elemental C", "elemental Mg"]}, "opposite_growth": {"chemical_potentials_from_elements_at_0_K_eV": {"C": -0.29, "B": -0.18}, "in_equilibrium_with": ["solid MgB₂ from the Materials Project", "solid MgB₁₂C₂ from the Materials Project"], "adds_to_formation_energy_eV": 0.68}, "unpaired_electrons": {"+1": 0, "0": 1}}, "ground_state": {"method": "r²SCAN", "program": "our DFT code", "energy_above_hull_meV_per_atom": 0, "magnetic_order": "none"}, "notes_on_the_results": {"notes": ["Charges from +1 to −1 were calculated, in a supercell of 120 atoms whose images lie 10.3 Å apart. There, at one mean-value k-point, away from Γ, VASP relaxed eight defect structures with PBEsol, and then, with r²SCAN, the best at each charge that the defect held. A relaxation stops, often at its first step in the second functional, once it is predicted to gain under 4 meV more in the first or 8 meV in the second, and that gain is counted. One that runs out of steps may have up to 50 meV left. The size correction (after Kumagai and Oba) uses a static permittivity of 9.4 to 14.5 by axis. Of three sites it is on the one that is lowest at a charge of +1, by 0.09 and 0.26 eV in PBEsol. Its other charges were started only there, and on another site its levels may differ.", "Aligned by the mean electrostatic potential, HSE06's valence-band top lies 0.53 eV below r²SCAN's, and its conduction-band bottom 0.06 eV above r²SCAN's, whose gap is 1.31 eV with the supercell's settings. Unless it is said below, a deep level stays put while those edges move, so its depth changes by that edge's shift.", "At a charge of 0 the electron has a wide orbital made of the band's own states, so that electron's energy is counted from the conduction-band bottom, and moves with it from r²SCAN to HSE06.", "At a charge of +1, it has 3 C at 1.49 Å, where B had 3 C at 1.58 Å. At a charge of 0, with one unpaired electron, it has 3 C at 1.50 Å, where B had 3 C at 1.58 Å.", "The following capture's numbers are only for information, and aren't settled, since a carrier has a wide orbital, which so small a cell confines. At a charge of 0 the defect can capture a hole from the valence-band top, which frees 1.58 eV. The atoms then move, by 0.5 amu^½ Å in mass-weighted distance, and give 0.15 eV to phonons, so the emission peaks at 1.42 eV. Of that relaxation, 0.07 eV is the correction for the cell's size, mostly for the ions' polarisation beyond it. The motion and its forces are only those within the cell. They relax too little within the cell for the phonons' energy to be told from noise, but by a classical estimate the band is 0.21 eV wide at half its height at 300 K. As it came, that energy is 102 meV, for a Huang–Rhys factor of 1.5, which is only for information. The two states' parabolas cross 3.3 eV up, which is the classical barrier to capture without light. Any error in HSE06's gap passes into these energies.", "At a charge of −1 the extra electrons spread widely from each of the search's usual starting structures that settled in PBEsol, whose conduction band lies too low. So two distorted starting structures were relaxed again at a k-point where that band lies 0.22 eV higher. None gave a settled structure with those electrons localised in the gap. A DX centre isn't ruled out.", "With the Fermi level at the valence-band top, the formation energy is 3.00 eV at a charge of −1. By these runs that charge is never stable, and in a larger cell the defect may not keep it.", "With the Fermi level less than 0.64 eV above the valence-band top its energy is below zero, so it would form until it had pushed the Fermi level back."]}, "run_times": {"this_property": ["Our DFT code, r²SCAN single point (40 atoms, 32 k-points): 12 s on 4 vCPUs (AMD EPYC).", "Our DFT code, HSE06 single point with band energies (40 atoms, 48 k-points, bands at 3 k-points): 4.1 min on 16 vCPUs (AMD EPYC).", "Our DFT code, r²SCAN single point with band energies (40 atoms, 48 k-points, bands at 4 k-points): 7 s on 16 vCPUs (AMD EPYC).", "Our DFT code, r²SCAN DFPT Γ-point phonons, permittivity and Born charges with their ground state (40 atoms, 72 k-points, further k-points of its own for the field's response): 3.1 min on 16 vCPUs (AMD EPYC).", "pydefect, finite-size charge corrections, 10 runs: 2 to 3 s each on 4 vCPUs (AMD EPYC), summing to 27 s.", "Its runs, timed or not, include those on the perfect crystal, and any on an element, but not those behind its hull of competing phases."]}}